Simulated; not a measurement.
{"formula": "Zn2Sn2SbAs3", "space_group": "C2", "property": "Raman spectrum", "method": {"name": "harmonic modes at Γ, from force constants by displacements in r²SCAN+rVV10, and Born charges and Raman tensors by perturbation theory in r²SCAN, with Placzek's formula for a powder's areas at 532 nm and 300 K, off resonance", "program": "The DFT code, with our own scripts for the modes, their symmetries and their areas", "known_error": "In our tests on 40 insulators, half of 110 measured Raman lines were met within 1.4%, and nine in ten within 7%."}, "notes": ["Strongest means of largest area. Widths aren't calculated, and a narrow line may stand taller.", "Only a few kinds of bond are examined in naming a mode's motion, so it may also stretch others.", "Stability away from Γ wasn't calculated.", "The values leave out spin–orbit coupling.", "The remaining notes are on the crystal's structure and ground state.", "The ground state's two gaps alone don't show whether spin–orbit coupling has inverted the bands.", "With spin–orbit coupling a gap in r²SCAN+rVV10 is usually too narrow, unless the bands are inverted, so it needn't be nearer the real one than the gap without."], "caution": "Some of these results are doubtful; see the notes after them.", "values": {"lines_allowed_by_symmetry": 21, "strongest_line_cm-1": null, "strongest_line_percent_of_area": null, "strongest_line_efficiency_1e-9_per_cm_per_sr": null, "total_efficiency_1e-9_per_cm_per_sr": null, "lines": [{"frequency_cm-1": 58, "symmetry": "B", "area_percent_of_strongest": null, "kinetic_energy_and_motion": "Sn 33%, Zn 26%, As 24%"}, {"frequency_cm-1": 58, "symmetry": "A", "area_percent_of_strongest": null, "kinetic_energy_and_motion": "Sn 30%, Zn 28%, As 25%"}, {"frequency_cm-1": 77, "symmetry": "B", "area_percent_of_strongest": null, "kinetic_energy_and_motion": "Zn 34%, Sn 31%, As 25%"}, {"frequency_cm-1": 81, "symmetry": "A", "area_percent_of_strongest": null, "kinetic_energy_and_motion": "Sn 36%, Zn 30%, As 24%"}, {"frequency_cm-1": 83, "symmetry": "B", "area_percent_of_strongest": null, "kinetic_energy_and_motion": "Sb 30%, Zn 28%, Sn 25%"}, {"frequency_cm-1": 86, "symmetry": "A", "area_percent_of_strongest": null, "kinetic_energy_and_motion": "As 37%, Sn 34%, Zn 28%"}, {"frequency_cm-1": 160, "symmetry": "B", "area_percent_of_strongest": null, "kinetic_energy_and_motion": "Zn 65%, Sn 34%"}, {"frequency_cm-1": 164, "symmetry": "A", "area_percent_of_strongest": null, "kinetic_energy_and_motion": "Zn 67%, Sn 32%"}, {"frequency_cm-1": 169, "symmetry": "B", "area_percent_of_strongest": null, "kinetic_energy_and_motion": "As 54%, Sb 36%"}, {"frequency_cm-1": 169, "symmetry": "A", "area_percent_of_strongest": null, "kinetic_energy_and_motion": "As 53%, Sb 36%"}, {"frequency_cm-1": 183, "symmetry": "B", "area_percent_of_strongest": null, "kinetic_energy_and_motion": "Sb 44%, As 34%"}, {"frequency_cm-1": 187, "symmetry": "A", "area_percent_of_strongest": null, "kinetic_energy_and_motion": "Sn 50%, Zn 48%"}, {"frequency_cm-1": 208, "symmetry": "B", "area_percent_of_strongest": null, "kinetic_energy_and_motion": "As 43%, Sn 22%, Sb 19%"}, {"frequency_cm-1": 209, "symmetry": "A", "area_percent_of_strongest": null, "kinetic_energy_and_motion": "As 41%, Sn 26%, Sb 20%"}, {"frequency_cm-1": 212, "symmetry": "B", "area_percent_of_strongest": null, "kinetic_energy_and_motion": "As 61%, Zn 20%"}, {"frequency_cm-1": 217, "symmetry": "A", "area_percent_of_strongest": null, "kinetic_energy_and_motion": "As 63%, Sn 30%"}, {"frequency_cm-1": 222, "symmetry": "A", "area_percent_of_strongest": null, "kinetic_energy_and_motion": "As 58%, Zn 35%; stretches Zn–As"}, {"frequency_cm-1": 223, "symmetry": "B", "area_percent_of_strongest": null, "kinetic_energy_and_motion": "As 59%, Sn 25%"}, {"frequency_cm-1": 227, "symmetry": "B", "area_percent_of_strongest": null, "kinetic_energy_and_motion": "As 62%, Sn 35%"}, {"frequency_cm-1": 232, "symmetry": "A", "area_percent_of_strongest": null, "kinetic_energy_and_motion": "As 64%, Zn 19%, Sn 17%; stretches Zn–As"}, {"frequency_cm-1": 237, "symmetry": "B", "area_percent_of_strongest": null, "kinetic_energy_and_motion": "As 57%, Zn 41%; stretches Zn–As"}], "optical_modes_by_where_symmetry_allows_them": {"Raman and infrared": "10A + 11B"}, "mean_electronic_permittivity": null}, "structure": {"cell": {"a": 13.328, "b": 5.943, "c": 5.956, "beta": 116.46}, "sites": [["Zn", "4c", 0.1314, 0, 0.8672], ["Sn", "4c", 0.1276, 0.4761, 0.3874], ["Sb", "2a", 0, 0.7682, 0], ["As", "2b", 0, 0.2106, 0.5], ["As", "4c", 0.2498, 0.7372, 0.7707]], "relaxed_in": "r²SCAN+rVV10", "starting_structure": "a calculated one from the Open Quantum Materials Database"}, "ground_state": {"method": "r²SCAN+rVV10", "program": "dft", "energy_above_hull_meV_per_atom": 14, "magnetic_order": "none"}, "notes_on_the_results": {"notes": ["In r²SCAN+rVV10 the crystal has almost no gap, so any laser would be in resonance.", "In r²SCAN+rVV10 the least direct gap is only 0.17 eV, under our limit of 0.3 eV, below which the response to a field may not be converged.", "In r²SCAN+rVV10 the least direct gap is only 0.17 eV, under our limit of 0.7 eV, below which a response of third order depends strongly on the gap, and may not be converged. So the lines' areas, the permittivity and any longitudinal frequency are unsettled, and nothing that rests on them counts as a value.", "By the unsettled areas, the line of largest area, at 169 cm⁻¹ and of symmetry A, has an efficiency of 42182 × 10⁻⁹ per cm and steradian, and 16% of the area of all the transverse lines. Together, they have 269518 × 10⁻⁹ per cm and steradian.", "The line at 164 cm⁻¹ is 74% as strong as the strongest, so the calculation's error could make them change places.", "In the vibration at 169 cm⁻¹, with the largest move of an atom taken as 0.1 Å, the first-order changes of length include +0.03 to +0.05 Å for Zn–As (2.45 to 2.47 Å long, and changing most at 2.47), +0.09 Å for Zn–Sb (2.61 Å long), −0.05 to −0.04 Å for Sn–As (2.62 to 2.64 Å long) and −0.09 Å for Sn–Sb (2.78 Å long).", "With a least direct gap of only 0.17 eV in r²SCAN+rVV10, the Raman strengths are rough, and in our test a gap of 1.2 eV gave ZnO the wrong strongest line. They grow fast as a gap narrows, so any error in the gap shows in them, and a laser of 2.33 eV that is near the real gap, or above it, gives other strengths, by resonance.", "Polar modes are given at their transverse frequencies, with only the Raman area that is scattered within about 15 cm⁻¹ of those. Their longitudinal and oblique waves scatter at other frequencies, up to 247 cm⁻¹, and are left out of the lines, the total and the shares.", "The remaining notes are on the crystal's structure and ground state.", "In r²SCAN+rVV10, a gap as narrow as this crystal's is often half the real one, or less."]}, "run_times": {"this_property": ["r²SCAN+rVV10 finite-difference Γ-point phonons with their ground state, 2 runs (8 atoms): 2.9 min (200 k-points) and 11 min (720 k-points) on 16 vCPUs (AMD EPYC).", "r²SCAN DFPT permittivity and Born charges with their ground state (8 atoms, 200 k-points, 11×11×11 k-mesh for the density and further k-points of its own for the field's response): 4.4 min on 16 vCPUs (AMD EPYC).", "r²SCAN DFPT Raman tensors and χ⁽²⁾ with their ground state (8 atoms, 4×4×4 k-mesh, 8×8×8 k-mesh for the density and further k-points of its own for the field's response): 32 min on 16 vCPUs (AMD EPYC).", "Together these used 14 vCPU-hours."]}}